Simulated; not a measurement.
{"formula": "PdSbF6", "space_group": "Fm-3m", "property": "band gap", "method": {"name": "HSE06, without phonons or spin–orbit coupling", "program": "dft", "known_error": "In our one test on a magnet of a 4d or 5d metal HSE06's gap was about 2 eV wider than the measured one, and in 44 magnetic insulators of 3d metals it missed by 0.7 eV on average."}, "notes": ["HSE06's band edges were sought on its k-mesh, at points where the ground state's bands lie at or near their edges, and where its own levels pointed to a narrower gap. So a place that symmetry doesn't fix is usually taken from those bands, and is only rough.", "HSE06 with spin–orbit coupling isn't set up here for magnets.", "Spin–orbit coupling, which is left out, may change this gap.", "Coordinates of k are in the reciprocal axes of the conventional cell.", "The remaining notes are on the crystal's structure and ground state.", "Without a U, r²SCAN can turn an insulating oxide or halide with moments into a metal.", "r²SCAN can give a metal moments that are too large, or that the real one lacks, and can choose the wrong order."], "caution": "Some of these results are doubtful; see the notes after them.", "values": {"band_gap_eV": 0.08, "gap_type": "direct", "valence_top_at": "near k = (0.13, 0, 0)", "conduction_bottom_at": "near k = (0.13, 0, 0)", "least_direct_gap_eV": 0.08, "band_gap_with_spin_orbit_eV": null}, "structure": {"cell": {"a": 8.4}, "sites": [["Pd", "4a", 0, 0, 0], ["Sb", "4b", 0.5, 0.5, 0.5], ["F", "24e", 0.2678, 0, 0]], "relaxed_in": "r²SCAN", "starting_structure": "a calculated one from the Alexandria database"}, "ground_state": {"method": "r²SCAN", "program": "dft", "energy_above_hull_meV_per_atom": 96, "band_gap_eV": 0.0, "band_gap_with_spin_orbit_eV": 0.0, "magnetic_order": "ferromagnetic"}, "notes_on_the_results": {"notes": ["Both edges belong to the minority spin.", "HSE06's state is the lower of two that were found with the d or f orbitals filled differently, by 8 meV per atom."]}, "run_times": {"this_property": ["HSE06 single point with band energies (8 atoms, 5×5×5 k-mesh, bands at 7 k-points, spin-polarised): 2.1 min on 16 vCPUs (AMD EPYC).", "PBEsol+U single point (8 atoms, 16 k-points, spin-polarised): 2 s on 4 vCPUs (AMD EPYC).", "PBEsol+U search for the lowest filling of the orbitals (8 atoms, 16 k-points, spin-polarised, light settings): 23 s on 4 vCPUs (AMD EPYC).", "PBEsol+U single point, 5 runs (8 atoms, 16 k-points, spin-polarised): 5 to 6 s each on 4 vCPUs (AMD EPYC), summing to 26 s.", "HSE06 single point with band energies, 5 runs (8 atoms, 5×5×5 k-mesh, spin-polarised): from 33 s (bands at 7 k-points) to 47 s (bands at 15 k-points) on 16 vCPUs (AMD EPYC), summing to 3.5 min.", "Together these used 92 vCPU-minutes."]}}